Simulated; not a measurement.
{"material": "Im-3m Mo(110) on P6/mmm ThNi₂(10-11)", "family": "joints between two conductors", "design": {"substrate": "ThNi2", "film": "Mo", "fit": 1}, "method": "One abrupt interface between two stoichiometric slabs in vacuum, at 0 K, with the film strained to the substrate. Indices are on the axes of each space group's standard setting. Each crystal was relaxed beforehand in r²SCAN+rVV10 in VASP. The learned potential PET-MAD ranked its faces and endings, and with D3 chose the arrangement, and but for magnetic metals and some other magnets set the film's thinning and inner displacements and each slab's far face, which DFT holds as they are. r²SCAN+rVV10 in our DFT code (PAW, 480 eV, dipole correction) relaxed up to 6 Å on each side of the interface, and the same atoms of each slab alone, for up to three pairs of endings. The values are those of the pair with the highest work of separation less the cost of its two cuts, which is the potential's less what the bare slabs gain in DFT.", "check_against_measurements": {"summary": "The works were compared with published values for 30 pairs. The 6 pairs of solid elements, whose values rest on estimated surface energies, were 0.27 J/m² off (root mean square), but the 24 of a metal on a carbide, nitride or boride, mostly measured as liquid drops and then raised by 28% (the median by which the solid metals' calculated surface energies exceed their liquids' measured surface tensions), were 1.3 J/m² too high on average, and their differences hardly beat predicting none (1.15 against 1.26 J/m²). The work functions of 41 faces, nearly all of elements, were 0.31 eV off, and 0.11 eV too low on average. Works between other compounds, and the distance, are unchecked. About a fifth of the library was added after this comparison: most of its magnets, ordered alloys and semimetals, every crystal of over 24 atoms, and those with Pr, Nd or a noble gas.", "properties": {"work of separation": {"bar": "missed, with an error in a change of 1.18 J/m², against a bar of 0.45 and 1.44 for predicting no change", "least_change_taken_as_resolved": "1.45 J/m²"}, "contact potential": {"bar": "missed, with an error in a change of 0.41 eV, against a bar of 0.30 and 0.82 for predicting no change", "least_change_taken_as_resolved": "0.45 eV"}}}, "warnings": ["Nothing tests how far the two crystals would react in time, or whether this interface could be grown. Other faces, endings or oxygen contents can give very different values."], "substrate": {"formula": "ThNi2", "space_group": "P6/mmm", "lattice_lengths_A": [4.066, 4.066, 3.759], "face": "(10-11)", "cells_in_the_ending": 1, "outer_planes_before_relaxing": "Ni, Th at 0.4 Å, Ni at 0.9 Å, Ni at 2.6 Å", "on_the_relaxed_bare_face": "each element's outermost atom lies at a depth of 0.0 Å for Ni and 0.0 Å for Th", "bare_work_function_eV": 3.36}, "film": {"formula": "Mo", "space_group": "Im-3m", "lattice_lengths_A": [3.149, 3.149, 3.149], "face": "(110)", "cells_in_the_ending": 1, "outer_planes_before_relaxing": "Mo, Mo at 2.2 Å", "note": "The lattice lengths are the unstrained crystal's, and the bare levels the strained film's.", "bare_work_function_eV": 4.67}, "fit": "6 cells of Mo(110) on 2 of ThNi₂(10-11), with [1-1-1] along [11-2-3], in 41.9 Å² and 66 atoms; the film is strained by +2.0% and −2.4% in the plane and +0.1% along its normal", "values": {"work_of_separation_J_per_m2": 3.86, "shortest_distance_across_A": 2.39, "contact_potential_eV": 1.32}, "standard_errors": {}, "definitions": {"work_of_separation_J_per_m2": "The energy to part the interface into two relaxed slabs, with the film still strained.", "shortest_distance_across_A": "The shortest distance between an atom of the substrate and one of the film.", "contact_potential_eV": "The film's work function less the substrate's, on the bare faces that join."}, "search": ["the learned potential PET-MAD, with D3's dispersion, relaxed 32 placings, and has a work of separation of 3.96 J/m² for this one", "ThNi₂ ends, before relaxing and in one cell of its face, in Ni, Th at 0.4 Å, Ni at 0.9 Å, Ni at 2.6 Å"], "other_endings": [], "bonding": "shortest distance across 2.39 Å (Mo–Ni, the film's atom first); contacts within 1.17 times their covalent radii and 0.7 Å of both atoms' shortest: Mo–Ni 28.7 per nm² at 2.39–3.05 Å, Mo–Th 7.2 per nm² at 2.96–3.14 Å", "structure": {"cell_A": [[-2.033, 5.15, 0.0], [-6.099, -5.15, 0.0], [0.0, 0.0, 38.4]], "symbols": "Ni Th Ni Ni Th Ni Ni Th Ni Ni Th Ni Ni Th Ni Ni Th Ni Ni Th Ni Ni Th Ni Ni Th Ni Ni Th Ni Mo Mo Mo Mo Mo Mo Mo Mo Mo Mo Mo Mo Mo Mo Mo Mo Mo Mo Mo Mo Mo Mo Mo Mo Mo Mo Mo Mo Mo Mo Mo Mo Mo Mo Mo Mo", "substrate_atoms": 30, "positions_from_the_learned_potential_A": [[-2.02, 2.45, 7.46], [-6.07, -4.65, 7.49], [-6.08, -1.6, 7.87], [-2.0, 0.19, 9.43], [-2.02, 3.13, 10.09], [-6.07, -4.25, 10.42], [-6.1, -2.64, 12.13], [-2.03, 0.34, 12.55], [-2.03, 3.31, 12.98], [-2.03, 5.07, 14.57], [-6.14, -2.31, 15.11], [-2.05, 0.86, 15.52], [-2.29, 1.91, 17.67], [-4.22, -0.04, 17.31], [-6.3, -2.36, 18.05], [-4.05, -2.7, 7.46], [-4.04, 0.5, 7.49], [-2.02, -1.6, 7.87], [-6.07, 0.19, 9.43], [-4.05, -2.02, 10.09], [-4.04, 0.9, 10.42], [-4.07, 2.51, 12.13], [-6.1, 0.34, 12.55], [-4.07, -1.84, 12.98], [-4.1, -0.07, 14.57], [-4.09, 2.88, 15.1], [-6.12, 0.98, 15.52], [-3.99, -2.9, 17.75], [-8.02, -0.07, 17.3], [-4.0, 3.39, 17.91], [-6.59, -2.51, 30.94], [-1.34, 1.35, 28.83], [-6.59, -2.52, 26.6], [-1.35, 1.35, 24.39], [-6.58, -2.52, 22.15], [-1.33, 1.3, 19.95], [-7.61, 0.06, 30.94], [-2.35, 3.92, 28.83], [-7.61, 0.06, 26.6], [-2.35, 3.92, 24.38], [-7.61, 0.06, 22.17], [-2.34, 3.88, 19.96], [-4.9, 0.06, 30.94], [-5.74, -1.23, 28.83], [-4.9, 0.06, 26.6], [-5.74, -1.23, 24.39], [-4.9, 0.07, 22.19], [-5.73, -1.18, 20.02], [-2.19, 0.06, 30.94], [-3.03, -1.23, 28.83], [-2.19, 0.06, 26.6], [-3.02, -1.23, 24.39], [-2.19, 0.07, 22.17], [-3.09, -1.18, 20.03], [-3.88, -2.51, 30.94], [-4.73, -3.8, 28.83], [-3.88, -2.52, 26.6], [-4.73, -3.8, 24.39], [-3.88, -2.53, 22.15], [-4.71, -3.82, 19.97], [-3.2, 2.64, 30.94], [-4.05, 1.35, 28.83], [-3.2, 2.63, 26.6], [-4.05, 1.35, 24.39], [-3.2, 2.63, 22.11], [-4.04, 1.4, 19.91]], "relaxed_positions_A": [[-2.02, 2.45, 7.46], [-6.07, -4.65, 7.49], [-6.08, -1.6, 7.87], [-2.0, 0.19, 9.43], [-2.02, 3.13, 10.09], [-6.07, -4.25, 10.42], [-6.1, -2.64, 12.13], [-2.03, 0.34, 12.55], [-2.03, 3.31, 12.98], [-2.01, 5.02, 14.61], [-6.12, -2.39, 15.1], [-2.02, 0.78, 15.62], [-2.31, 1.93, 17.71], [-4.22, -0.12, 17.37], [-6.27, -2.43, 18.11], [-4.05, -2.7, 7.46], [-4.04, 0.5, 7.49], [-2.02, -1.6, 7.87], [-6.07, 0.19, 9.43], [-4.05, -2.02, 10.09], [-4.04, 0.9, 10.42], [-4.07, 2.51, 12.13], [-6.1, 0.34, 12.55], [-4.07, -1.84, 12.98], [-4.08, -0.12, 14.59], [-4.04, 2.82, 15.11], [-6.08, 0.94, 15.57], [-3.91, -2.96, 17.81], [-7.95, -0.09, 17.37], [-3.98, 3.47, 17.98], [-6.61, -2.5, 31.04], [-1.36, 1.36, 28.93], [-6.61, -2.5, 26.69], [-1.36, 1.36, 24.45], [-6.61, -2.51, 22.22], [-1.36, 1.3, 20.0], [-7.63, 0.07, 31.04], [-2.38, 3.93, 28.93], [-7.63, 0.07, 26.69], [-2.37, 3.94, 24.45], [-7.63, 0.07, 22.25], [-2.35, 3.89, 20.04], [-4.92, 0.07, 31.04], [-5.77, -1.22, 28.93], [-4.92, 0.07, 26.69], [-5.76, -1.22, 24.46], [-4.93, 0.08, 22.26], [-5.75, -1.18, 20.08], [-2.21, 0.07, 31.04], [-3.05, -1.22, 28.93], [-2.21, 0.07, 26.69], [-3.05, -1.22, 24.46], [-2.21, 0.08, 22.24], [-3.1, -1.18, 20.11], [-3.9, -2.5, 31.04], [-4.75, -3.79, 28.93], [-3.9, -2.5, 26.69], [-4.75, -3.79, 24.45], [-3.9, -2.51, 22.23], [-4.73, -3.81, 20.05], [-3.23, 2.65, 31.04], [-4.07, 1.36, 28.93], [-3.22, 2.65, 26.69], [-4.07, 1.35, 24.46], [-3.22, 2.64, 22.2], [-4.06, 1.42, 19.99]], "largest_force_eV_per_A": 0.061}, "run_times": ["structure search with the learned potential PET-MAD and D3 (66 atoms): 120 s on 16 vCPUs (Intel Xeon).", "r²SCAN+rVV10 relaxation of a slab in our DFT code, 3 runs (30 to 66 atoms): 63 to 322 s each on 16 vCPUs (Intel Xeon).", "r²SCAN+rVV10 single point of a slab in our DFT code, 3 runs (30 to 66 atoms): 43 to 155 s each on 16 vCPUs (Intel Xeon)."]}